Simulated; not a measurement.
{"formula": "BaSrZn2O2Se2", "space_group": "P3m1", "property": "electric field gradients and quadrupole couplings", "method": {"name": "r²SCAN", "program": "dft", "known_error": "In our tests on 74 crystals, 83 quadrupole couplings of various elements lay typically 10% from the measured ones, and within 25% four times in five, though small ones can be far off."}, "notes": ["The gradients are for atoms at rest. Vzz is the tensor's principal value of largest size. A coupling is the size of eQVzz/h, for the isotope's tabulated quadrupole moment Q (Stone, IAEA, INDC(NDS)-0833, 2021). A site's number counts its element's sites in the structure's order.", "The remaining notes are on the crystal's structure and ground state.", "The gap in r²SCAN is typically 20 to 30% too narrow, by our tests."], "structure": {"cell": {"a": 4.091, "c": 12.048}, "sites": [["Ba", "1a", 0, 0, 0], ["Sr", "1b", "1/3", "2/3", 0.4996], ["Zn", "1c", "2/3", "1/3", 0.2891], ["Zn", "1c", "2/3", "1/3", 0.7716], ["O", "1c", "2/3", "1/3", 0.4456], ["O", "1c", "2/3", "1/3", 0.9285], ["Se", "1a", 0, 0, 0.6974], ["Se", "1b", "1/3", "2/3", 0.2145]], "relaxed_in": "r²SCAN", "starting_structure": "a calculated one from the Open Quantum Materials Database"}, "values": {"sites": {"Ba": {"Vzz_1e21_V_per_m2": 9.87, "asymmetry": 0.0, "isotope": "137Ba", "quadrupole_coupling_size_MHz": 56.3, "highest_NQR_line_MHz": 28.2}, "Sr": {"Vzz_1e21_V_per_m2": 9.81, "asymmetry": 0.0, "isotope": "87Sr", "quadrupole_coupling_size_MHz": 72.3, "highest_NQR_line_MHz": 12.1}, "Zn1": {"Vzz_1e21_V_per_m2": -7.36, "asymmetry": 0.0, "Vzz_axis": "along c (towards a neighbouring O)", "isotope": "67Zn", "quadrupole_coupling_size_MHz": 21.7, "highest_NQR_line_MHz": 6.52}, "Zn2": {"Vzz_1e21_V_per_m2": -6.78, "asymmetry": 0.0, "Vzz_axis": "along c (towards a neighbouring O)", "isotope": "67Zn", "quadrupole_coupling_size_MHz": 20.0, "highest_NQR_line_MHz": 6.0}, "O1": {"Vzz_1e21_V_per_m2": 5.51, "asymmetry": 0.0, "isotope": "17O", "quadrupole_coupling_size_MHz": 3.41, "highest_NQR_line_MHz": 1.02}, "O2": {"Vzz_1e21_V_per_m2": 5.8, "asymmetry": 0.0, "isotope": "17O", "quadrupole_coupling_size_MHz": 3.59, "highest_NQR_line_MHz": 1.08}, "Se1": {"Vzz_1e21_V_per_m2": -11.8, "asymmetry": 0.0}, "Se2": {"Vzz_1e21_V_per_m2": -11.2, "asymmetry": 0.0}}}, "ground_state": {"method": "r²SCAN", "program": "dft", "energy_above_hull_meV_per_atom": 24, "magnetic_order": "none"}, "run_times": {"this_property": ["r²SCAN single point with electric field gradients (8 atoms, 225 k-points): 14 s on 4 vCPUs (AMD EPYC)."]}}